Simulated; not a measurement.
{"formula": "Li2NiCl5", "space_group": "Cmcm", "property": "electric field gradients and quadrupole couplings", "method": {"name": "r²SCAN+U+rVV10 (U = 2.4 eV on Ni)", "program": "our DFT code", "known_error": "In our tests on 74 crystals, none a known magnet or with a U, 83 quadrupole couplings lay typically 10% from the measured ones, but small ones can be far off, and in four salts with nearly degenerate d orbitals Fe's Mössbauer splittings were mostly 1.6 to 3 times too large."}, "notes": ["The gradients are for atoms at rest. Vzz is the tensor's principal value of largest size. A coupling is the size of eQVzz/h, for the isotope's tabulated quadrupole moment Q (Stone, IAEA, INDC(NDS)-0833, 2021). A site's number counts its element's sites in the structure's order.", "The gradient at Ni is less sure than the known error says. In our repeats of gradients over 0.3 × 10²¹ V/m² that passed our other checks, our DFT code's and VASP's sizes differed by over a quarter at 17 of 48 sites of Ni and 12 of 44 of Ir, against 4% of all others.", "The gradients are those of the magnetic state, whose order, uneven filling of the orbitals or slight distortion can give a site a gradient or an asymmetry that the structure's symmetry forbids. Where it makes a site's atoms differ, the largest is given. An NQR line leaves out the hyperfine field of that order, which would split it.", "The remaining notes are on the crystal's structure and ground state.", "In our tests on five chlorides and bromides, the gap in r²SCAN with a U was up to 1.5 eV too narrow.", "r²SCAN+U+rVV10 can choose the wrong magnetic order, or give one to a crystal that really has none."], "caution": "Some of these results are doubtful; see the notes after them.", "values": {"sites": {"Li": {"Vzz_1e21_V_per_m2": -0.088, "asymmetry": 0.92, "isotope": "7Li", "quadrupole_coupling_size_MHz": 0.085, "highest_NQR_line_MHz": 0.048}, "Ni": {"Vzz_1e21_V_per_m2": 1.83, "asymmetry": 0.04, "isotope": "61Ni", "quadrupole_coupling_size_MHz": 7.18, "highest_NQR_line_MHz": 3.59}, "Cl1": {"Vzz_1e21_V_per_m2": 13.3, "asymmetry": 0.18, "Vzz_axis": "along a (towards a neighbouring Ni)", "isotope": "35Cl", "quadrupole_coupling_size_MHz": 26.2, "highest_NQR_line_MHz": 13.2}, "Cl2": {"Vzz_1e21_V_per_m2": 24.6, "asymmetry": 0.24, "Vzz_axis": "towards a neighbouring Ni", "isotope": "35Cl", "quadrupole_coupling_size_MHz": 48.5, "highest_NQR_line_MHz": 24.5}, "Cl3": {"Vzz_1e21_V_per_m2": 16.7, "asymmetry": 0.26, "Vzz_axis": "towards a neighbouring Ni", "isotope": "35Cl", "quadrupole_coupling_size_MHz": 32.9, "highest_NQR_line_MHz": 16.6}}}, "structure": {"cell": {"a": 5.01, "b": 11.721, "c": 11.139}, "sites": [["Li", "8f", 0, 0.1688, 0.0718], ["Ni", "4c", 0, 0.8041, 0.25], ["Cl", "4c", 0, 0.289, 0.25], ["Cl", "8f", 0, 0.0589, 0.6136], ["Cl", "8f", 0, 0.3271, 0.5998]], "relaxed_in": "r²SCAN+U+rVV10 (U = 2.4 eV on Ni)", "starting_structure": "a calculated one from the Alexandria database"}, "ground_state": {"method": "r²SCAN+U+rVV10", "program": "our DFT code", "energy_above_hull_meV_per_atom": 124, "magnetic_order": "antiferromagnetic"}, "notes_on_the_results": {"notes": ["By Löwdin's projections, Cl1's p orbital along the axis of Vzz holds 1.75 electrons, and the two across it 1.94 each on average; Cl2's p orbital along the axis of Vzz holds 1.56 electrons, and the two across it 1.95 each on average; Cl3's p orbital along the axis of Vzz holds 1.66 electrons, and the two across it 1.94 each on average. These counts move charge from anions to cations, so they compare only between sites with like neighbours, and to about 0.03 electron. In our tests such counts followed large changes of a gradient, but not always those of about 10%.", "Where the asymmetry is near 1, Vzz's sign and axis say little.", "The remaining notes are on the crystal's structure and ground state.", "The electrons with a U may settle in several states, and this is the lowest that a search found in this cell."]}, "run_times": {"this_property": ["Our DFT code, r²SCAN+U+rVV10 single point with electric field gradients (32 atoms, 72 k-points, spin-polarised): 68 s on 16 vCPUs (Intel Xeon).", "Our DFT code, r²SCAN+U+rVV10 single point (32 atoms, 72 k-points, spin-polarised): 31 s on 16 vCPUs (AMD EPYC).", "Together these used 26 vCPU-minutes."]}}